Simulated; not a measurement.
{"reaction": "[Ru(H₂O)₆]²⁺ + C₂H₃O₂⁻ ⇌ [Ru(C₂H₃O₂)(H₂O)₅]⁺ + H₂O", "what": "Binding of C₂H₃O₂⁻, to give Ru(II) with 1 × acetate, at a net charge of +1", "ligand": {"name": "acetate", "as_a_neutral_molecule": "C₂H₄O₂", "SMILES_without_its_movable_protons,_and_with_its_donors_numbered": "[O-:1]C(C)=[O:2]"}, "about": "An equilibrium in water at 25 °C and infinite dilution, of the sort that decides what wet etches, cleans and polishes dissolve and keep in solution. A complex here has one central atom, and is given in its lowest form found, with whatever number of bound waters that has. Ions and ligands are crossed to fill series, so many of these species would really precipitate, polymerise or react further, or form too slowly to be seen, and none of that is considered.", "series": ["Binding of C₂H₃O₂⁻, to give M(II) with 1 × acetate, at a net charge of +1", "Binding of L, with a charge of −1, to give Ru(II) with 1 × L, at a net charge of +1", "Binding of C₂H₃O₂⁻, to give Ru(II) with n × acetate, at a net charge of +2 − n"], "method": {"solvent": "There are two models of the water, both inside a continuum. The fuller one gives each solute 12 explicit outer waters, beyond any that are bound to its centre. The other has no outer waters. The continuum has no hydrogen bonds, and hydrates small or highly charged ions too weakly, so without outer waters a reaction that neutralises charge is often too favourable by many powers of ten.", "structures": "The learned potential OrbMol-v2, with a cheap continuum and corrections from DFT, searched the number of bound waters, the donors, the protons' places, the shape and the conformation. The lowest forms were then relaxed in B3LYP-D4 by PySCF, in C-PCM water with SMD's radii, with def2-SVP on H to F, def2-TZVP on heavier atoms (less the main groups' f functions), and diffuse functions on N, chalcogens and halogens. They were ranked by their free energy in ωB97M-V, the main method, less 8 kJ/mol for each bound water, which is our estimate of its gain from outer waters. The lowest was given outer waters, as were any close second and any likely form with one or two more bound waters, which may last only among outer ones. The lowest of those was then taken, by that method and the potential's vibrations, or by DFT's own where those were in doubt. It's used in every method. The model with no outer waters uses the form from which that cluster was begun, which needn't be its own lowest. Except under its clusters, a species is described below as it is with no outer waters.", "outer_waters": "The learned potential searched about 250 arrangements of the outer waters on that form, and B3LYP-D4 relaxed the whole of the likeliest cluster in which the solute keeps its protons and ligands. Its vibrations are from one-sided differences of DFT's forces, less the potential's estimate of their anharmonic error. A solute X has the chemical potential of X(H₂O)₁₂, less that of (H₂O)₁₂ at a twelfth of the liquid's concentration. One minimum so stands for the liquid's many arrangements. Bound waters may come off as it relaxes, which leaves more than 12 outer ones, and those further ones are subtracted at water's own chemical potential. The solute's conformation isn't searched again among the waters, so it may keep an inner hydrogen bond that they would really open. A free ligand, or an ion with only water's ligands, usually has the mean of two or three independent searches. Any CCSD(T) value with outer waters is ωB97M-V's, plus what CCSD(T) changes in the reaction without them, in which each proton is for this counted as H₃O⁺ less H₂O. There is none if a species has another form among the waters.", "free_energies": "All methods share the terms for nuclear motion: a rigid rotor with B3LYP-D4's unscaled harmonic vibrations, from differences of its forces, with Grimme's free-rotor entropy for modes under about 100 cm⁻¹. Small imaginary wavenumbers, which waters' nearly free turns often give, count as real. The terms include the spin's multiplicity and the symmetry number, which for a complex and its clusters is that of its donors on the nearest ideal polyhedron, halved if it's chiral and its ligand isn't. A linear complex has the whole molecule's, if that is larger. Other forms, conformers and orbital degeneracy aren't counted. Solutes are at 1 mol/L, and water is the pure liquid.", "energies": "Final energies are single points by PySCF, in the def2-TZVPD basis with density fitting, in SMD's continuum of water at 25 °C, with SMD18's radii for Br and I and at least 2 Å for each metal. Elements past Kr have def2's scalar-relativistic core potentials, and there is no other relativity, no spin–orbit coupling and no counterpoise correction. The second continuum is C-PCM, with 1.2 times the van der Waals radii (1.32 Å for H, and at least 2.4 Å for metals) and no surface tensions. The values in a vacuum are on the same structures. There most ions with two or more negative charges don't bind their last electrons, which only the basis holds in. CCSD(T) is a composite estimate of its basis limit in a vacuum, with ωB97M-V's solvation energy added: Hartree–Fock in quadruple zeta, MP2's correlation extrapolated from triple and quadruple zeta (both by PySCF), and Psi4's DLPNO-CCSD(T) less its local MP2 in triple zeta, with its normal cut-offs, but for a tight one on pairs and looser ones on triples. The bases are jun-cc-pV(n+d)Z for H, B to F and Al to Cl, cc-pwCVnZ for the d block, and aug-cc-pwCVnZ less its highest diffuse shell for the heavier p block, with core potentials from Cu on. The d block's outer cores and the heavier p block's d shells are correlated, and other cores are frozen. On 14 small reactions of ours, the local approximation was 0.014 eV (0.6% of their mean size) from canonical CCSD(T) on average, and at most 0.04 eV (3%), and bound every complex a little too weakly.", "water": "With outer waters, a water molecule's chemical potential is the step from (H₂O)₁₂ to (H₂O)₁₃, by the means of about 16 searches of each. Without them, it's that of one molecule in the continuum, at 55.34 mol/L.", "properties": "Charges, spins and Wiberg's bond orders are of ωB97M-V's orbitals in SMD, in intrinsic atomic orbitals that are built on the free atoms' Hartree–Fock orbitals. The frontier levels are that calculation's too, where the lowest empty one is often a diffuse state, and the dipole is about the centre of mass.", "tests": "Of 464 species that were searched again with twice the starts, 13 came out over 14 kJ/mol lower with outer waters, which is 2.5 powers of ten in a constant, and 13 as much higher. The largest fall was 25 kJ/mol. Of 925 searches of outer waters on ions that had several, 1 ended over 25 kJ/mol above their middle one, or the lower of two. Such a stray is left out, but wouldn't be noticed in a complex with a ligand, which nearly always has only one. In 189 reactions with no outer waters, ωB97M-V/def2-QZVPPD was 2.9 kJ/mol from the main method on average (4.2% of their free energies' mean size). In 189 reactions with no outer waters, ωB97M-V by Psi4 was 0.9 kJ/mol from the main method on average (1.3% of their free energies' mean size).", "runs": "The runs below include those on rival forms, whose warnings needn't apply to the forms that are used."}, "doubts": ["Some of these results are doubtful; see the notes after them."], "results": [{"model": "with 12 outer waters", "equation": "[Ru(H₂O)₆]²⁺ + C₂H₃O₂⁻ ⇌ [Ru(C₂H₃O₂)(H₂O)₅]⁺ + H₂O", "known_error": "Against 553 binding constants that were measured, or follow from measured constants, ωB97M-V's values with 12 outer waters were 2.5 powers of ten off on average (50% of their mean size), with a mean error of +1.8. The other methods' average misses were: PBE0-D3(BJ) 3.3, r²SCAN-D4 2.9, CCSD(T) 2.5 (on 131). Between like-charged cases that differ only in the ion or the ligand, the 2741 changes were off by 67% of their measured mean size, and 92% of the 1754 of a power of ten or more had the right sign. Within one oxidation state, the 2708 changes were off by 67% of their measured mean size, and 92% of the 1736 of a power of ten or more had the right sign. The check of ωB97M-V, whose marks were 2 powers of ten, 50% and 85%, was missed. For the 270 with a ligand that we class, like this one, as binding by one donor, the mean error was +0.3, with a standard deviation of 1.9. For the 137 with this case's charges, the mean error was +1.3, with a standard deviation of 2.0. For the 17 with this ligand, the mean error was +0.6, with a standard deviation of 1.3. Too few have this ion to give an error for those.", "scatter": "Independent searches of one solute's outer waters scatter by about 6 kJ/mol, which here is a standard deviation of about 1.3 in the value.", "log₁₀ K of binding": {"ωB97M-V": 2.8, "PBE0-D3(BJ)": 4.2, "r²SCAN-D4": 4.1, "CCSD(T)": 3.3}, "agreement": "The 4 methods agree in sign, and span 1.4, or 50% of ωB97M-V's value. They share the structures and the model of the water, whose errors aren't in that spread."}, {"model": "with no outer waters", "equation": "[Ru(H₂O)₆]²⁺ + C₂H₃O₂⁻ ⇌ [Ru(C₂H₃O₂)(H₂O)₅]⁺ + H₂O", "known_error": "Against 553 binding constants that were measured, or follow from measured constants, ωB97M-V's values with no outer waters were 9.3 powers of ten off on average (185% of their mean size), with a mean error of +9.3. The other methods' average misses were: PBE0-D3(BJ) 10.0, r²SCAN-D4 10.1, LC-ωPBE-D3(BJ) 10.4, CCSD(T) 9.1 (on 188). Between like-charged cases that differ only in the ion or the ligand, the 2741 changes were off by 121% of their measured mean size, and 93% of the 1754 of a power of ten or more had the right sign. Within one oxidation state, the 2708 changes were off by 120% of their measured mean size, and 93% of the 1736 of a power of ten or more had the right sign. The check of ωB97M-V, whose marks were 2 powers of ten, 50% and 85%, was missed. For the 270 with a ligand that we class, like this one, as binding by one donor, the mean error was +6.9, with a standard deviation of 5.1. For the 137 with this case's charges, the mean error was +7.7, with a standard deviation of 4.2. For the 17 with this ligand, the mean error was +5.8, with a standard deviation of 2.4. Too few have this ion to give an error for those.", "log₁₀ K of binding": {"ωB97M-V": 8.3, "PBE0-D3(BJ)": 8.8, "r²SCAN-D4": 10.1, "LC-ωPBE-D3(BJ)": 8.0, "CCSD(T)": 8.8}, "agreement": "The 5 methods agree in sign, and span 2.1, or 25% of ωB97M-V's value. They share the structures and the model of the water, whose errors aren't in that spread.", "in_another_continuum": {"ωB97M-V in C-PCM": 13.0}}], "free_energy's_parts_kJ_per_mol": {"ωB97M-V energy in a vacuum": -929.4, "ωB97M-V SMD solvation": 859.4, "B3LYP-D4 nuclear motion, with spin and symmetry": 22.7, "total with no outer waters": -47.3, "ωB97M-V change to the model with outer waters": 31.3, "total with 12 outer waters": -16.0}, "second_search": {"about": "The species were searched again, with twice the starts and other random numbers, and their outer waters once more. The record's other values are the first search's.", "equation": "[Ru(H₂O)₆]²⁺ + C₂H₃O₂⁻ ⇌ [Ru(C₂H₃O₂)(H₂O)₅]⁺ + H₂O", "ωB97M-V's log₁₀ K of binding": {"with 12 outer waters": 4.5, "with no outer waters": 8.1}, "ωB97M-V_free_energy_above_the_first_search's_form_with_no_outer_waters_kJ_per_mol": {"[Ru(H₂O)₆]²⁺": -1.3, "C₂H₃O₂⁻": -1.0, "[Ru(C₂H₃O₂)(H₂O)₅]⁺": -1.2}}, "species": [{"species": "[Ru(H₂O)₆]²⁺", "spin": "singlet", "spins_tried": ["singlet"], "coordination_number": 6, "shape": "octahedral", "bonds_to_the_centre": [{"donor": "H₂O", "B3LYP-D4_lengths_Å": [2.135, 2.136, 2.136, 2.136, 2.136, 2.136], "ωB97M-V_bond_orders": [0.29, 0.29, 0.29, 0.29, 0.29, 0.29]}], "ωB97M-V_charges_e": {"Ru": 0.95, "H₂O, on average": 0.18}, "most_positive_proton": {"on": "O", "ωB97M-V_charge_e": 0.436, "B3LYP-D4_bond_length_Å": 0.972}, "ωB97M-V_levels_eV": {"highest filled": -8.436, "lowest empty": 0.302}, "ωB97M-V_dipole_D": 0.05, "ωB97M-V_SMD_solvation_energy_kJ_per_mol": -910.0, "CCSD_T1_diagnostic": 0.0131, "B3LYP-D4_zero_point_energy_kJ_per_mol": 397.6, "B3LYP-D4_symmetric_stretch_of_the_bonds_to_the_centre_cm⁻¹": 395, "symmetry_number": 24, "searched": {"relaxations by the learned potential": 264, "constitutions ranked by DFT": 4, "forms that DFT began to relax": 5}, "its_clusters_with_outer_waters": [{"hydrogen_bonds_given_to_the_outer_waters": 12, "hydrogen_bonds_taken_from_them": 4, "ωB97M-V_charge_on_them_e": 0.64, "B3LYP-D4_bonds_to_the_centre_Å": {"H₂O": [2.15, 2.151, 2.154, 2.156, 2.156, 2.159]}, "ωB97M-V_chemical_potential_less_that_with_no_outer_waters_kJ_per_mol": -32.8}, {"hydrogen_bonds_given_to_the_outer_waters": 12, "hydrogen_bonds_taken_from_them": 5, "ωB97M-V_charge_on_them_e": 0.59, "B3LYP-D4_bonds_to_the_centre_Å": {"H₂O": [2.145, 2.152, 2.152, 2.159, 2.161, 2.165]}, "ωB97M-V_chemical_potential_less_that_with_no_outer_waters_kJ_per_mol": -34.3}, {"hydrogen_bonds_given_to_the_outer_waters": 12, "hydrogen_bonds_taken_from_them": 5, "ωB97M-V_charge_on_them_e": 0.61, "B3LYP-D4_bonds_to_the_centre_Å": {"H₂O": [2.147, 2.152, 2.154, 2.155, 2.155, 2.16]}, "ωB97M-V_chemical_potential_less_that_with_no_outer_waters_kJ_per_mol": -34.3}]}, {"species": "C₂H₃O₂⁻", "spin": "singlet", "ωB97M-V_most_negative_donor's_charge_e": -0.8, "ωB97M-V_levels_eV": {"highest filled": -9.431, "lowest empty": 1.207}, "ωB97M-V_dipole_D": 5.56, "ωB97M-V_SMD_solvation_energy_kJ_per_mol": -301.2, "CCSD_T1_diagnostic": 0.0168, "B3LYP-D4_zero_point_energy_kJ_per_mol": 126.5, "symmetry_number": 1, "searched": {"relaxations by the learned potential": 132, "constitutions ranked by DFT": 1, "forms that DFT began to relax": 1}, "its_clusters_with_outer_waters": [{"hydrogen_bonds_given_to_the_outer_waters": 0, "hydrogen_bonds_taken_from_them": 5, "ωB97M-V_charge_on_them_e": -0.38, "ωB97M-V_chemical_potential_less_that_with_no_outer_waters_kJ_per_mol": -10.3}, {"hydrogen_bonds_given_to_the_outer_waters": 0, "hydrogen_bonds_taken_from_them": 6, "ωB97M-V_charge_on_them_e": -0.39, "ωB97M-V_chemical_potential_less_that_with_no_outer_waters_kJ_per_mol": -15.6}, {"hydrogen_bonds_given_to_the_outer_waters": 0, "hydrogen_bonds_taken_from_them": 5, "ωB97M-V_charge_on_them_e": -0.39, "ωB97M-V_chemical_potential_less_that_with_no_outer_waters_kJ_per_mol": -14.6}]}, {"species": "[Ru(C₂H₃O₂)(H₂O)₅]⁺", "spin": "singlet", "spins_tried": ["singlet"], "coordination_number": 6, "shape": "octahedral", "opposite_each_other": ["H₂O and H₂O", "H₂O and H₂O", "H₂O and carboxyl O of C₂H₃O₂"], "bonds_to_the_centre": [{"donor": "carboxyl O of C₂H₃O₂", "B3LYP-D4_lengths_Å": [2.086], "ωB97M-V_bond_orders": [0.37]}, {"donor": "H₂O", "B3LYP-D4_lengths_Å": [2.143, 2.144, 2.144, 2.144, 2.167], "ωB97M-V_bond_orders": [0.29, 0.3, 0.28, 0.28, 0.26]}], "ωB97M-V_charges_e": {"Ru": 0.91, "C₂H₃O₂": -0.66, "H₂O, on average": 0.15}, "most_positive_proton": {"on": "O", "ωB97M-V_charge_e": 0.434, "B3LYP-D4_bond_length_Å": 0.972}, "ωB97M-V_levels_eV": {"highest filled": -8.064, "lowest empty": 0.482}, "ωB97M-V_dipole_D": 9.77, "ωB97M-V_SMD_solvation_energy_kJ_per_mol": -321.0, "CCSD_T1_diagnostic": 0.015, "B3LYP-D4_zero_point_energy_kJ_per_mol": 467.5, "symmetry_number": 4, "searched": {"relaxations by the learned potential": 528, "constitutions ranked by DFT": 26, "forms that DFT began to relax": 10}, "other_forms": [{"form": "[Ru(C₂H₃O₂)(H₂O)₄]⁺", "spin": "singlet", "shape": "octahedral", "donors": {"carboxyl O of C₂H₃O₂": 2, "H₂O": 4}, "free_energy_above_it_with_no_outer_waters_kJ_per_mol": {"ωB97M-V": 11.4, "PBE0-D3(BJ)": 15.2, "r²SCAN-D4": 10.7, "LC-ωPBE-D3(BJ)": 13.7}}], "B3LYP-D4_harmonic_wavenumbers_cm⁻¹": "42i 50 58 84 102 110 123 123 134 146 157 162 178 210 213 224 278 346 360 373 377 384 388 396 519 539 559 561 628 640 667 670 685 693 701 748 908 962 1021 1046 1346 1392 1426 1460 1524 1580 1591 1593 1596 1602 3043 3124 3162 3449 3539 3730 3733 3737 3775 3778 3800 3802 3808", "B3LYP-D4_atoms_Å": "Ru 0.000 0.000 0.000; O 0.857 1.122 -1.535; C 1.148 0.623 -2.676; C 1.756 1.549 -3.702; O 0.952 -0.589 -2.973; H 2.741 1.158 -4.001; H 1.121 1.557 -4.602; H 1.865 2.571 -3.318; O 1.370 0.913 1.374; O 1.363 -1.590 -0.458; O -1.366 1.594 0.435; O -1.365 -0.841 -1.423; O -0.921 -1.140 1.596; H 1.765 0.293 2.010; H 2.125 1.329 0.926; H 1.034 -2.472 -0.219; H 1.367 -1.559 -1.445; H -1.748 2.003 -0.359; H -0.946 2.327 0.917; H -1.718 -1.707 -1.162; H -0.790 -1.008 -2.201; H -1.571 -0.628 2.106; H -0.296 -1.482 2.256", "its_clusters_with_outer_waters": [{"hydrogen_bonds_given_to_the_outer_waters": 8, "hydrogen_bonds_taken_from_them": 6, "ωB97M-V_charge_on_them_e": 0.28, "B3LYP-D4_bonds_to_the_centre_Å": {"carboxyl O of C₂H₃O₂": [2.104], "H₂O": [2.144, 2.152, 2.153, 2.156, 2.17]}, "ωB97M-V_chemical_potential_less_that_with_no_outer_waters_kJ_per_mol": -25.0}], "the_first_cluster's_B3LYP-D4_atoms_Å": "Ru 0.000 0.000 0.000; O 0.857 1.165 -1.528; C 1.097 0.732 -2.714; C 1.839 1.673 -3.633; O 0.777 -0.418 -3.108; H 2.920 1.495 -3.505; H 1.583 1.475 -4.682; H 1.636 2.722 -3.379; O 1.346 0.854 1.452; O 1.408 -1.523 -0.543; O -1.415 1.563 0.430; O -1.347 -0.804 -1.474; O -0.890 -1.200 1.574; H 2.017 0.236 1.847; H 1.839 1.606 1.047; H 1.279 -2.443 -0.171; H 1.340 -1.594 -1.514; H -2.007 1.702 -0.350; H -0.998 2.442 0.647; H -1.717 -1.673 -1.179; H -0.754 -0.948 -2.247; H -1.408 -0.618 2.191; H -0.229 -1.688 2.129; O -2.218 -2.938 -0.065; H -1.843 -2.398 0.674; H -3.173 -2.983 0.095; O 0.991 -2.655 2.855; H 1.125 -3.269 2.081; H 0.755 -3.209 3.614; O -0.211 3.836 1.248; H 0.664 3.712 0.818; H -0.090 3.478 2.152; O 3.021 -0.883 2.656; H 2.348 -1.577 2.875; H 3.396 -0.590 3.500; O 4.122 -1.611 0.207; H 3.946 -1.374 1.143; H 3.240 -1.478 -0.203; O 0.061 2.143 3.524; H 0.587 1.615 2.876; H 0.620 2.234 4.309; O -2.265 0.704 2.919; H -2.232 1.113 2.026; H -1.531 1.167 3.379; O 3.966 -4.364 0.024; H 4.479 -4.785 0.730; H 4.132 -3.392 0.125; O -2.866 1.464 -1.854; H -3.824 1.349 -1.763; H -2.493 0.554 -1.876; O 1.320 -3.932 0.549; H 0.635 -4.554 0.199; H 2.221 -4.283 0.346; O -0.829 -5.291 -0.402; H -1.413 -4.507 -0.263; H -1.177 -5.976 0.189; O 2.103 2.984 -0.047; H 1.735 2.431 -0.783; H 2.966 3.311 -0.340"}], "notes_on_the_results": {"doubts": ["[Ru(H₂O)₆]²⁺: In a cluster with outer waters: It has an imaginary wavenumber of 140i cm⁻¹, which was counted as real, so it may not be a minimum."]}, "run_times": ["a search by a learned potential (OrbMol-v2, with a cheap continuum), with single points by B3LYP-D4 in C-PCM water in PySCF, 4 runs (3 to 26 atoms): 18 to 409 s each on 8 vCPUs (AMD EPYC, Intel Xeon).", "relaxation of the likeliest forms by B3LYP-D4 in C-PCM water, in PySCF, 6 runs (19 to 26 atoms): 247 to 1,243 s each on 8 vCPUs (AMD EPYC, Intel Xeon).", "a search by a learned potential (OrbMol-v2, with a cheap continuum), with single points and forces by B3LYP-D4 in C-PCM water in PySCF, 3 runs (19 to 26 atoms): 185 to 498 s each on 8 vCPUs (AMD EPYC).", "relaxation of the likeliest forms by B3LYP-D4 in C-PCM water, in PySCF, 3 runs (3 to 7 atoms): 17 to 29 s each on 4 vCPUs (AMD EPYC, Intel Xeon).", "vibrations by B3LYP-D4 in C-PCM water, in PySCF, 3 runs (3 to 7 atoms): 5 to 38 s each on 4 vCPUs (AMD EPYC, Intel Xeon).", "def2-TZVPD single points in PySCF, in four functionals in SMD water, and in ωB97M-V also in C-PCM and a vacuum, 17 runs (3 to 23 atoms): 11 to 862 s each on 4 vCPUs (AMD EPYC, Intel Xeon).", "vibrations by B3LYP-D4 in C-PCM water, in PySCF, 6 runs (19 to 23 atoms): 259 to 686 s each on 16 vCPUs (AMD EPYC, Intel Xeon).", "a search of outer waters by a learned potential (OrbMol-v2, with a cheap continuum), 10 runs (43 to 59 atoms): 577 to 1,328 s each on 32 vCPUs (AMD EPYC).", "relaxation with outer waters by B3LYP-D4 in C-PCM water, in PySCF, 10 runs (43 to 59 atoms): 378 to 1,140 s each on 16 vCPUs (AMD EPYC, Intel Xeon).", "vibrations with outer waters by B3LYP-D4 in C-PCM water, in PySCF, 18 runs (43 to 59 atoms): 1,038 to 2,234 s each on 32 vCPUs (AMD EPYC, Intel Xeon).", "def2-TZVPD single points in PySCF, in three functionals in SMD water, 4 runs (55 atoms): 909 to 1,195 s each on 16 vCPUs (AMD EPYC, Intel Xeon).", "def2-TZVPD single points in PySCF, in three functionals in SMD water, 4 runs (43 atoms): 897 to 1,159 s each on 8 vCPUs (AMD EPYC).", "def2-TZVPD single points in PySCF, in three functionals in SMD water, 2 runs (59 atoms): 883 to 915 s each on 32 vCPUs (AMD EPYC, Intel Xeon).", "a search by a learned potential (OrbMol-v2, with a cheap continuum), with single points by B3LYP-D4 in C-PCM water in PySCF, 3 runs (7 to 26 atoms): 31 to 207 s each on 16 vCPUs (AMD EPYC, Intel Xeon).", "a search by a learned potential (OrbMol-v2, with a cheap continuum), with single points and forces by B3LYP-D4 in C-PCM water in PySCF, 3 runs (19 to 26 atoms): 134 to 438 s each on 16 vCPUs (AMD EPYC, Intel Xeon)."]}